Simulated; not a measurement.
{"formula": "Ba5TiN4F2", "space_group": "Amm2", "property": "spin–orbit splittings at the band edges", "method": {"name": "r²SCAN with spin–orbit coupling", "program": "dft", "known_error": "In our tests on 11 semiconductors with no atom heavier than tellurium, r²SCAN's split-off energies were typically 5% under the measured ones (in Carrier and Wei, arXiv:cond-mat/0403409), while its gaps are usually too narrow, and its spin splittings have had only one test against measurement (Sakano et al., arXiv:1205.3005)."}, "notes": ["The bands, and so the gap, were made self-consistent with spin–orbit coupling, with no atom moved.", "Coordinates of k are in the reciprocal axes of the conventional cell."], "structure": {"cell": {"a": 7.783, "b": 10.2, "c": 6.37}, "sites": [["Ba", "2a", 0, 0, 0], ["Ba", "8f", 0.2824, 0.1815, 0.4902], ["Ti", "2b", 0.5, 0, 0.011], ["N", "4c", 0.2924, 0, 0.1878], ["N", "4e", 0.5, 0.1548, 0.8295], ["F", "4d", 0, 0.2187, 0.7577]], "relaxed_in": "r²SCAN", "starting_structure": "a calculated one from the Alexandria database"}, "values": {"r²SCAN_gap_without_the_coupling_eV": 1.03, "r²SCAN_gap_with_the_coupling_eV": 1.02, "valence_top_at": "near k = (0.42, 0, 0)", "conduction_bottom_at": "Γ", "valence_spin_splitting_meV": 9, "valence_spin_splitting_coefficient_α_eV_Å": 0.07, "conduction_spin_splitting_meV": 0, "conduction_spin_splitting_coefficient_α_eV_Å": "under 0.05"}, "ground_state": {"method": "r²SCAN", "program": "dft", "energy_above_hull_meV_per_atom": 83, "magnetic_order": "none"}, "notes_on_the_results": {"notes": ["Without the coupling, neither edge is a threefold level that lies clear of the other bands, so no split-off energy is given.", "Spins at the valence edge: the band's two branches lie 8.6 meV apart. The edge lies 0.067 Å⁻¹ from the zone-boundary point k = (0.5, 0, 0), where time reversal makes them meet, and 1.8 meV higher than the band there. Near that point they part by 2αk, with a linear coefficient α of 0.07 eV Å across [0 0 1] and next to nothing along it. The spins circle round the point at right angles to k, in Rashba's pattern. Their component along any one axis makes up at most 53% of their squared length, with each direction of k weighted by its splitting squared. Rashba's pattern makes up 100% of the spins' squared length, with the same weights.", "Spins at the conduction edge: the band's two branches lie within 1 meV of each other. Near Γ they have no splitting that is linear in k, or one with a coefficient under 0.05 eV Å. The fit gives about 0.015, which is too small to be resolved here.", "The remaining notes are on the crystal's structure and ground state.", "At its size, the gap in r²SCAN is typically 20 to 40% too narrow, by our tests, and can be under half the real one."]}, "run_times": {"this_property": ["r²SCAN+SOC single point with band energies (12 atoms, 45 k-points, with a search for the band edges over many further k-points): 51 s on 16 vCPUs (AMD EPYC)."]}}